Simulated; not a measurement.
{"formula": "K2MgRuH6", "space_group": "P-3m1", "property": "relaxed structure and formation energy", "method": {"name": "r²SCAN", "program": "dft", "known_error": "On compounds other than oxides and halides in our tests, it missed measured formation enthalpies by 0.06 eV per atom and volumes by 1.6% on average. Its competing phases and elements may have used any of our builds. Put on one zero, their energies agreed within 0.13 meV per atom in nine of ten, but about one magnetic run in fifty ended in another state."}, "notes": ["A learned potential took the relaxation's first steps, and DFT finished it. No distortion of lower symmetry was looked for, except any that an order of spins or orbitals brings, so the crystal may be unstable against one.", "The hull is built from a list of measured and predicted phases of these elements, in the same method. Most of those were relaxed by a learned potential and then loosely by DFT, which in a few left the potential's cell as it was.", "In our tests the cohesive energies of 22 transition metals missed by 0.4 eV per atom on average, and a compound carries its elements' errors in proportion.", "The formation energy leaves out zero-point energy, which matters with so much hydrogen.", "The formation energy is relative to bcc K, hcp Mg, hcp Ru and H₂ molecules.", "Our list of phases has no other structure of this formula, so none was compared.", "The gap in r²SCAN is typically 20 to 30% too narrow, by our tests."], "values": {"formation_energy_eV_per_atom": -0.408, "energy_above_hull_meV_per_atom": 0, "cohesive_energy_eV_per_atom": 2.78, "band_gap_eV": 2.55, "gap_is_direct": false, "least_direct_gap_eV": 2.59, "density_g_per_cm3": 2.34, "volume_Å3_per_atom": 14.85, "magnetic_order": "none", "dimensions_of_bonding": 3, "is_polar": false, "nearest_neighbours_Å": {"Ru–H": 1.73, "Mg–H": 2.04, "K–H": 2.76}, "neighbours": {"K": "9 H (3 at 2.76 and 6 at 2.96 Å)", "Mg": "6 H at 2.04 Å", "Ru": "6 H at 1.73 Å [RuH₆ octahedron]", "H": "1 Ru at 1.73 Å, 1 Mg at 2.04 Å and 3 K (1 at 2.76 and 2 at 2.96 Å)"}, "shortest_distances_of_other_pairs_Å": {"Mg–Ru": 2.48, "K–Ru": 3.52, "K–Mg": 3.74, "K–K": 3.86}, "lowest_mixture_of_other_formulas": [{"formula": "K3RuH7", "space_group": "P4_2/mnm", "share_of_atoms": 0.55, "formation_energy_eV_per_atom": -0.343, "structure_is_by_analogy": true}, {"formula": "Mg2RuH4", "space_group": "Cmcm", "share_of_atoms": 0.35, "formation_energy_eV_per_atom": -0.397, "structure_is_from": "the Materials Project"}, {"formula": "KH", "space_group": "Fm-3m", "share_of_atoms": 0.1, "formation_energy_eV_per_atom": -0.292, "structure_is_from": "the Materials Project"}], "energy_above_that_mixture_meV_per_atom": -51}, "structure": {"cell": {"a": 5.884, "c": 4.953}, "sites": [["K", "2d", "1/3", "2/3", 0.3151], ["Mg", "1a", 0, 0, 0], ["Ru", "1b", 0, 0, 0.5], ["H", "6i", 0.1385, 0.8615, 0.7014]], "relaxed_in": "r²SCAN", "before_relaxation": {"source": "a calculated one from the Alexandria database", "space_group": "P-3m1", "cell": {"a": 5.864, "c": 4.969}, "sites": [["K", "2d", "1/3", "2/3", 0.3113], ["Mg", "1a", 0, 0, 0], ["Ru", "1b", 0, 0, 0.5], ["H", "6i", 0.1403, 0.8597, 0.7001]]}}, "notes_on_the_results": {"notes": ["Through its 6 H, Mg shares faces with 2 Ru. Through its 6 H, Ru shares faces with 2 Mg. That count leaves out K.", "The relaxed crystal is itself among the listed phases, one from Alexandria.", "No moments survive from a start with parallel spins.", "The band gap is indirect, from M to L. The least direct gap lies at L."]}, "run_times": {"relaxation_and_ground_state": ["The learned potential PET-MAD, first guess at the structure, which DFT may not use (10 atoms): 13 s on 4 vCPUs (AMD EPYC).", "r²SCAN single point, 2 runs (10 atoms): 9 s (80 k-points, spin-polarised) and 10 s (384 k-points) on 4 vCPUs (AMD EPYC).", "r²SCAN relaxation (10 atoms, 80 k-points, 5 steps): 7 s on 4 vCPUs (AMD EPYC).", "r²SCAN single point with band energies, 2 runs (10 atoms, 80 k-points): 5 s (bands at 37 k-points) and 6 s (bands at 68 k-points) on 4 vCPUs (AMD EPYC).", "Together these used 3.3 vCPU-minutes."]}}